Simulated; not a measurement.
{"formula": "BiTaO4", "space_group": "C2/c", "property": "relaxed structure and formation energy", "method": {"name": "r²SCAN", "program": "dft", "known_error": "On oxides and halides in our tests, it missed measured formation enthalpies by 0.07 eV per atom and volumes by 1% on average. Its competing phases and elements may have used any of our builds. Put on one zero, their energies agreed within 0.13 meV per atom in nine of ten, but about one magnetic run in fifty ended in another state."}, "notes": ["A learned potential took the relaxation's first steps, and DFT finished it. No distortion of lower symmetry was looked for, except any that an order of spins or orbitals brings, so the crystal may be unstable against one.", "The values with spin–orbit coupling rest on a further run, with no atom moved. All the others leave it out. In our tests on four compounds of Pb, formation energies lay 0.12 eV per atom below measured enthalpies on average without the coupling, and 0.03 below with it.", "The hull is built from a list of measured and predicted phases of these elements, in the same method. Most of those were relaxed by a learned potential and then loosely by DFT, which in a few left the potential's cell as it was.", "In our tests the cohesive energies of 22 transition metals missed by 0.4 eV per atom on average, and a compound carries its elements' errors in proportion.", "Without spin–orbit coupling, which lowers free atoms of Tl, Pb, Bi and Po, the cohesive energy is too high.", "A label such as O1 counts that element's sites, in the structure's order.", "The formation energy is relative to rhombohedral Bi, bcc Ta and O₂ molecules.", "With spin–orbit coupling a gap in r²SCAN is usually too narrow, so it needn't be nearer the real one than the gap without."], "structure": {"cell": {"a": 5.988, "b": 12.754, "c": 5.337, "beta": 112.09}, "sites": [["Bi", "4e", 0, 0.1723, 0.25], ["Ta", "4e", 0, 0.4326, 0.25], ["O", "8f", 0.1891, 0.455, 0.6452], ["O", "8f", 0.2325, 0.3229, 0.2786]], "relaxed_in": "r²SCAN", "before_relaxation": {"source": "a calculated one from the Alexandria database", "space_group": "C2/c", "cell": {"a": 6.115, "b": 12.785, "c": 5.509, "beta": 113.71}, "sites": [["Bi", "4e", 0, 0.1729, 0.25], ["Ta", "4e", 0, 0.4349, 0.25], ["O", "8f", 0.1878, 0.4543, 0.6466], ["O", "8f", 0.2322, 0.3243, 0.2857]]}}, "values": {"formation_energy_eV_per_atom": -2.28, "energy_above_hull_meV_per_atom": 147, "cohesive_energy_eV_per_atom": 5.88, "band_gap_eV": 2.84, "gap_is_direct": false, "least_direct_gap_eV": 3.05, "density_g_per_cm3": 7.98, "volume_Å3_per_atom": 15.74, "magnetic_order": "none", "formation_energy_with_spin_orbit_eV_per_atom": -2.189, "band_gap_with_spin_orbit_eV": 2.39, "least_direct_gap_with_spin_orbit_eV": 2.58, "dimensions_of_bonding": 3, "is_polar": false, "nearest_neighbours_Å": {"Ta–O": 1.94, "Bi–O": 2.34}, "neighbours": {"Bi": "6 O (2 at 2.34, 2 at 2.37 and 2 at 2.42 Å)", "Ta": "6 O (2 at 1.94, 2 at 2.00 and 2 at 2.03 Å) [TaO₆ octahedron, angles 76 to 107°]", "O1": "2 Ta at 2.00 and 2.03 Å (104° apart) and 1 Bi at 2.37 Å", "O2": "1 Ta at 1.94 Å and 2 Bi at 2.34 and 2.42 Å"}, "shortest_distances_of_other_pairs_Å": {"Ta–Ta": 3.17, "Bi–Ta": 3.32, "Bi–Bi": 3.74}, "lowest_mixture_of_other_formulas": [{"formula": "Bi4Ta2O11", "space_group": "P-1", "share_of_atoms": 0.654, "formation_energy_eV_per_atom": -2.099, "structure_is_from": "the Materials Project"}, {"formula": "BiTa7O19", "space_group": "P-6c2", "share_of_atoms": 0.346, "formation_energy_eV_per_atom": -2.953, "structure_is_from": "the Materials Project"}], "energy_above_that_mixture_meV_per_atom": 114}, "measured": ["Measured on BiTaO4 (P-1): band gap 2.77 eV (powder, UV-visible diffuse reflectance).", "Measured on BiTaO4 (phase not stated): band gap 2.7 eV.", "Measured on TaBiO4 (P-1): band gap 3.06 eV (powder, UV-vis diffuse reflectance).", "Measured on BiTaO4 (phase not stated): band gap 2.6 eV.", "Measured on BiTaO4 (phase not stated): density 9.149 g/cm³ (from XRD lattice parameters).", "Measured on TaBiO4 (Pnna): volume 13.72 Å³/atom (diffraction)."], "notes_on_the_results": {"notes": ["Through its 6 O, Bi shares edges with 2 Bi and 3 Ta, and corners with 2 Ta. Through its 6 O, Ta shares edges with 3 Bi and 2 Ta, and corners with 2 Bi.", "The crystal lies 147 meV per atom above another structure of this formula, a measured one (COD 1532721) in space group Pnna. That structure has a formation energy of −2.427 eV per atom and 13.9 Å³ per atom, and is listed with 24 atoms in its primitive cell. On its own mesh of k-points, that structure's gap is 3.5 eV in r²SCAN.", "No moments survive from a start with parallel spins.", "The band gap is indirect, from a point near k = (0.48, 0, 0.16) to a point near k = (0.37, 1, −0.4). The least direct gap lies at a point near k = (0.26, 1, −0.39). Here k is in the reciprocal axes of the conventional cell.", "Without spin–orbit coupling, a wide gap in r²SCAN of an oxide of Bi is typically within about 10% of the measured edge of absorption."]}, "run_times": {"relaxation_and_ground_state": ["The learned potential PET-MAD, first guess at the structure, which DFT may not use (12 atoms): 13 s on 4 vCPUs (Intel Xeon).", "r²SCAN single point, 3 runs (12 atoms): from 7 s (36 k-points) to 17 s (240 k-points) on 4 vCPUs (AMD EPYC), summing to 32 s.", "r²SCAN relaxation (12 atoms, 48 k-points, 9 steps): 18 s on 4 vCPUs (AMD EPYC).", "r²SCAN single point with band energies (12 atoms, 48 k-points, bands at 129 k-points): 8 s on 16 vCPUs (AMD EPYC).", "r²SCAN single point with band energies, 2 runs (12 atoms, 48 k-points): 12 s (bands at 48 k-points) and 12 s (bands at 41 k-points) on 4 vCPUs (AMD EPYC).", "r²SCAN+SOC single point with band energies, 2 runs (12 atoms, 36 k-points): 8 s (bands at 14 k-points) and 12 s (with a search for the band edges over many further k-points) on 16 vCPUs (AMD EPYC).", "Together these used 13 vCPU-minutes."]}}